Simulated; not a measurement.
{"formula": "La2Cu3Zn2", "space_group": "Cmcm", "property": "electric field gradients and quadrupole couplings", "method": {"name": "r²SCAN", "program": "dft", "known_error": "In our tests on 74 crystals, 83 quadrupole couplings of various elements lay typically 10% from the measured ones, and within 25% four times in five, though small ones can be far off."}, "notes": ["The gradients are for atoms at rest. Vzz is the tensor's principal value of largest size. A coupling is the size of eQVzz/h, for the isotope's tabulated quadrupole moment Q (Stone, IAEA, INDC(NDS)-0833, 2021). A site's number counts its element's sites in the structure's order."], "caution": "Some of these results are doubtful; see the notes after them.", "values": {"sites": {"La1": {"Vzz_1e21_V_per_m2": -2.7, "asymmetry": 0.25, "isotope": "139La", "quadrupole_coupling_size_MHz": 13.4, "highest_NQR_line_MHz": 2.86}, "La2": {"Vzz_1e21_V_per_m2": -10.5, "asymmetry": 0.29, "isotope": "139La", "quadrupole_coupling_size_MHz": 52.5, "highest_NQR_line_MHz": 11.2}, "Cu1": {"Vzz_1e21_V_per_m2": 6.3, "asymmetry": 0.18, "Vzz_axis": "along b", "isotope": "63Cu", "quadrupole_coupling_size_MHz": 33.5, "highest_NQR_line_MHz": 16.9}, "Cu2": {"Vzz_1e21_V_per_m2": 5.61, "asymmetry": 0.68, "Vzz_axis": "along a", "isotope": "63Cu", "quadrupole_coupling_size_MHz": 29.8, "highest_NQR_line_MHz": 16.0}, "Zn": {"Vzz_1e21_V_per_m2": -2.97, "asymmetry": 0.4, "isotope": "67Zn", "quadrupole_coupling_size_MHz": 8.77, "highest_NQR_line_MHz": 2.55}}}, "structure": {"cell": {"a": 4.213, "b": 18.248, "c": 7.214}, "sites": [["La", "4c", 0, 0.0652, 0.25], ["La", "4c", 0, 0.8482, 0.25], ["Cu", "4c", 0, 0.2292, 0.25], ["Cu", "8f", 0, 0.4419, 0.0755], ["Zn", "8f", 0, 0.3071, 0.5637]], "relaxed_in": "r²SCAN", "starting_structure": "a calculated one from the Alexandria database"}, "ground_state": {"method": "r²SCAN", "program": "dft", "energy_above_hull_meV_per_atom": 33, "magnetic_order": "none"}, "notes_on_the_results": {"notes": ["By Löwdin's projections, Cu1's d orbitals hold 9.75 electrons, and dxy + dx²−y² − (dxz + dyz)/2 − dz² is +0.02, with z along the axis of Vzz; Cu2's d orbitals hold 9.72 electrons, and dxy + dx²−y² − (dxz + dyz)/2 − dz² is +0.01, with z along the axis of Vzz. These counts move charge from anions to cations, so they compare only between sites with like neighbours, and to about 0.03 electron. A positive imbalance makes Vzz more positive, but uneven p orbitals, which aren't counted, often outweigh it.", "At La1, La2 and Zn, a coarser mesh of k-points may change the gradient by up to a quarter, or by 0.04 × 10²¹ V/m² where it is small."]}, "run_times": {"this_property": ["r²SCAN single point with electric field gradients, 2 runs (14 atoms): 21 s (360 k-points) and 32 s (756 k-points) on 16 vCPUs.", "r²SCAN single point (14 atoms, 360 k-points): 34 s on 16 vCPUs (AMD EPYC).", "Together these used 23 vCPU-minutes."]}}